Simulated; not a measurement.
{"formula": "Ag2CdSnS4", "space_group": "Pmn2_1", "property": "Seebeck coefficient against doping and temperature", "of": {"carriers": "electrons"}, "method": {"name": "Boltzmann equation at a constant relaxation time, on HSE06's bands with spin–orbit coupling, as our own script fitted them to its levels and r²SCAN's", "program": "The DFT code and BoltzTraP2 26.3.1", "known_error": "In our tests on 16 doped crystals with gaps under 1 eV in r²SCAN, it missed 66 measured coefficients by 20 μV/K in the median, and nine in ten by under 70."}, "notes": ["BoltzTraP2 interpolated the bands from 111 k-points that symmetry leaves distinct, and misses further points near the edges by about 3 meV.", "Each mass is that of one parabolic band with as many electrons and the same conductivity or Seebeck coefficient.", "The values without an axis are for grains of all orientations side by side.", "While one sign of carrier conducts, the coefficient depends on how the relaxation time changes with energy, and not on its length. The second set of values has scattering in proportion to the density of states, which in doped crystals missed measurements by more, nearly always falling short, and sometimes had the wrong sign.", "The highest power factor is sought among the dopings of 10¹⁷ to 10²¹ per cm³ that give the coefficient the carriers' own sign, and leave the Fermi level within 0.5 eV of the gap.", "Doping only moves the Fermi level in the static crystal's bands, which is crude at 10²¹ per cm³. Phonon drag and polarons are left out, and whether the crystal can be so doped or so heated isn't calculated.", "The remaining notes are on the crystal's structure and ground state.", "r²SCAN+rVV10 puts Cu's and Ag's filled d levels too high, so such a compound's gap is typically 0.6 to 1.1 eV too narrow, and can close."], "caution": "Some of these results are doubtful; see the notes after them.", "structure": {"cell": {"a": 7.993, "b": 7.169, "c": 6.752}, "sites": [["Ag", "4b", 0.2461, 0.1727, 0], ["Cd", "2a", 0, 0.3463, 0.4821], ["Sn", "2a", 0, 0.6691, 0.9857], ["S", "2a", 0, 0.3555, 0.8596], ["S", "2a", 0, 0.6725, 0.3424], ["S", "4b", 0.2433, 0.838, 0.8715]], "relaxed_in": "r²SCAN+rVV10", "starting_structure": "a calculated one from the Open Quantum Materials Database"}, "values": {"net_doping_per_cm3": [1e+18, 1e+19, 1e+20, 1e+21], "seebeck_coefficient_microvolt_per_K": {"300 K": [-270, -105, -28, null], "600 K": [-362, -178, -57, null], "900 K": [-419, -229, -84, null]}, "seebeck_coefficient_with_scattering_by_density_of_states_microvolt_per_K": {"300 K": [-218, -67, -8, null], "600 K": [-305, -126, -19, null], "900 K": [-357, -169, -33, null]}, "seebeck_coefficient_by_axis_microvolt_per_K": {"a": {"300 K": [-269, -105, -29, null], "600 K": [-362, -178, -58, null], "900 K": [-420, -230, -86, null]}, "b": {"300 K": [-270, -105, -28, null], "600 K": [-362, -178, -56, null], "900 K": [-418, -228, -83, null]}, "c": {"300 K": [-270, -105, -28, null], "600 K": [-362, -177, -56, null], "900 K": [-418, -228, -83, null]}}, "conductivity_over_relaxation_time_1e18_per_ohm_m_s": {"300 K": [0.15, 1.4, 11, null], "600 K": [0.14, 1.4, 10, null], "900 K": [0.13, 1.3, 10, null]}, "conductivity_over_relaxation_time_by_axis_1e18_per_ohm_m_s": {"a": {"300 K": [0.15, 1.4, 11, null], "600 K": [0.14, 1.3, 10, null], "900 K": [0.13, 1.3, 10, null]}, "b": {"300 K": [0.15, 1.4, 10, null], "600 K": [0.13, 1.3, 9.8, null], "900 K": [0.12, 1.2, 9.5, null]}, "c": {"300 K": [0.16, 1.5, 11, null], "600 K": [0.15, 1.4, 11, null], "900 K": [0.14, 1.3, 10, null]}}, "undoped_seebeck_coefficient_microvolt_per_K": {"900 K": -575}, "undoped_seebeck_coefficient_with_scattering_by_density_of_states_microvolt_per_K": {"900 K": -786}, "undoped_seebeck_coefficient_by_axis_microvolt_per_K": {"a": {"900 K": -382}, "b": {"900 K": -718}, "c": {"900 K": -667}}, "undoped_conductivity_over_relaxation_time_1e18_per_ohm_m_s": {"900 K": 0.00086}, "undoped_conductivity_over_relaxation_time_by_axis_1e18_per_ohm_m_s": {"a": {"900 K": 0.00096}, "b": {"900 K": 0.00075}, "c": {"900 K": 0.00085}}, "undoped_carriers_of_each_sign_per_cm3": {"900 K": 5600000000000000.0}, "fermi_level_above_the_conduction_band_bottom_eV": {"300 K": [-0.01, 0.09, 0.36, null], "600 K": [-0.09, 0.06, 0.36, null], "900 K": [-0.18, 0.01, 0.34, null]}, "conductivity_mass_in_electron_masses": {"300 K": [0.18, 0.2, 0.27, null], "600 K": [0.2, 0.21, 0.27, null], "900 K": [0.22, 0.22, 0.28, null]}, "seebeck_mass_in_electron_masses": {"300 K": [0.17, 0.18, 0.2, null], "600 K": [0.18, 0.18, 0.21, null], "900 K": [0.19, 0.19, 0.21, null]}, "highest_power_factor_over_relaxation_time_1e10_W_per_m_K2_s": {"300 K": 1.6, "600 K": 4.5, "900 K": 8.0}, "doping_at_that_power_factor_per_cm3": {"300 K": 6e+18, "600 K": 2e+19, "900 K": 4e+19}, "seebeck_coefficient_at_that_power_factor_microvolt_per_K": {"300 K": -135, "600 K": -134, "900 K": -136}, "gap_of_these_bands_eV": 1.41}, "ground_state": {"method": "r²SCAN+rVV10", "program": "dft", "energy_above_hull_meV_per_atom": 8, "magnetic_order": "none"}, "notes_on_the_results": {"notes": ["The bands are r²SCAN's, corrected by a fit to HSE06's own levels at 38 k-points. Near the edges the fit misses a point that is left out of it by about 5 meV, on average.", "The bands have a gap of 1.41 eV, against a gap of 0.75 eV in r²SCAN with spin–orbit coupling.", "Within 0.3 eV of their bottom, the conduction bands have minima at Γ (one valley).", "The undoped values hang on the gap, and the coefficient above all on the assumption that electrons and holes have the same relaxation time. At 900 K they hold only for a perfect crystal, since a real one's defects can outnumber so few carriers. At 900 K the coefficient can be tens of μV/K off, since the sums count no state over 18 kT from the Fermi level. At 300 and 600 K the gap is too wide for the sums to give them.", "A null Seebeck coefficient at one doping is where the Fermi level would lie over 0.5 eV beyond the gap, which wasn't calculated."]}, "run_times": {"this_property": ["r²SCAN single point, 2 runs (16 atoms): 20 s (36 k-points) and 34 s (96 k-points) on 4 vCPUs (AMD EPYC).", "r²SCAN single point with band energies (16 atoms, 72 k-points, bands at 93 k-points): 33 s on 16 vCPUs (AMD EPYC).", "r²SCAN single point with band energies (16 atoms, 72 k-points, bands at 4 k-points): 25 s on 4 vCPUs (AMD EPYC).", "r²SCAN+SOC single point with band energies, 5 runs (16 atoms, 54 k-points): from 22 s (bands at 9 k-points) to 2.7 min (bands at 69 k-points) on 16 vCPUs, summing to 6.4 min.", "Gaussian-process model of a hybrid's correction to the bands, 3 runs: 1 to 2 s each on 4 vCPUs (AMD EPYC), summing to 5 s.", "HSE06+SOC single point with band energies, 5 runs (16 atoms, 3×3×3 k-mesh, bands at 6 k-points, light settings): 4.5 to 7.8 min each on 32 vCPUs (Intel Xeon), summing to 31 min.", "BoltzTraP2, band interpolation and Boltzmann transport (16 atoms, 18 bands, 111 irreducible k-points): 8 s on 4 vCPUs (AMD EPYC).", "BoltzTraP2, band interpolation and search for valleys (16 atoms, 18 bands, 111 irreducible k-points): 6 s on 4 vCPUs (AMD EPYC).", "Together these used 19 vCPU-hours."]}}